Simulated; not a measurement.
{"formula": "Li4Sr3Sb4", "space_group": "Immm", "property": "electric field gradients and quadrupole couplings", "method": {"name": "r²SCAN+rVV10", "program": "dft", "known_error": "In our tests on 74 crystals, 83 quadrupole couplings of various elements lay typically 10% from the measured ones, and within 25% four times in five, though small ones can be far off."}, "notes": ["The gradients are for atoms at rest. Vzz is the tensor's principal value of largest size. A coupling is the size of eQVzz/h, for the isotope's tabulated quadrupole moment Q (Stone, IAEA, INDC(NDS)-0833, 2021). A site's number counts its element's sites in the structure's order.", "Spin–orbit coupling is left out, which can move the gradients at and beside Sb. In our tests it moved some heavy elements' by next to nothing, and Bi's in Bi₂Se₃ by over half."], "caution": "Some of these results are doubtful; see the notes after them.", "values": {"sites": {"Li": {"Vzz_1e21_V_per_m2": -0.03}, "Sr1": {"Vzz_1e21_V_per_m2": 3.91, "asymmetry": 0.63, "isotope": "87Sr", "quadrupole_coupling_size_MHz": 28.8, "highest_NQR_line_MHz": 4.65}, "Sr2": {"Vzz_1e21_V_per_m2": 3.31, "asymmetry": 0.32, "isotope": "87Sr", "quadrupole_coupling_size_MHz": 24.4, "highest_NQR_line_MHz": 4.03}, "Sb1": {"Vzz_1e21_V_per_m2": 44.5, "asymmetry": 0.08, "Vzz_axis": "along b (towards a neighbouring Sb)", "isotope": "121Sb", "quadrupole_coupling_size_MHz": 585, "highest_NQR_line_MHz": 175}, "Sb2": {"Vzz_1e21_V_per_m2": 6.97, "asymmetry": 0.55, "Vzz_axis": "along b", "isotope": "121Sb", "quadrupole_coupling_size_MHz": 91.5, "highest_NQR_line_MHz": 26.0}}}, "structure": {"cell": {"a": 4.808, "b": 7.471, "c": 15.8}, "sites": [["Li", "8l", 0, 0.3065, 0.3241], ["Sr", "2a", 0, 0, 0], ["Sr", "4j", 0.5, 0, 0.3694], ["Sb", "4h", 0, 0.1904, 0.5], ["Sb", "4i", 0, 0, 0.2134]], "relaxed_in": "r²SCAN+rVV10", "starting_structure": "a measured one from the Crystallography Open Database"}, "ground_state": {"method": "r²SCAN+rVV10", "program": "dft", "energy_above_hull_meV_per_atom": 0, "magnetic_order": "none"}, "notes_on_the_results": {"notes": ["By Löwdin's projections, Sb1's p orbital along the axis of Vzz holds 0.96 electrons, and the two across it 1.46 each on average; Sb2's p orbital along the axis of Vzz holds 1.45 electrons, and the two across it 1.49 each on average. These counts move charge from anions to cations, so they compare only between sites with like neighbours, and to about 0.03 electron. In our tests such counts followed large changes of a gradient, but not always those of about 10%.", "At Li, Sr1 and Sr2, a coarser mesh of k-points may change the gradient by up to a quarter, or by 0.04 × 10²¹ V/m² where it is small.", "At Li the asymmetry comes out as 0.88, and 7Li's coupling and highest NQR line as 0.028 and 0.016 MHz. Only Vzz is given as a value, and it shows only that the gradient is near zero, since in a metal so small a one may be mostly the k-mesh's noise.", "Where the asymmetry is near 1, Vzz's sign and axis say little."]}, "run_times": {"this_property": ["r²SCAN+rVV10 single point with electric field gradients, 2 runs (11 atoms): 11 s (320 k-points) and 15 s (648 k-points) on 16 vCPUs (AMD EPYC).", "r²SCAN+rVV10 single point (11 atoms, 320 k-points): 13 s on 16 vCPUs (AMD EPYC).", "Together these used 10 vCPU-minutes."]}}